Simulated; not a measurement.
{"formula": "CaSnSiS4", "space_group": "P2_1/m", "property": "electric field gradients and quadrupole couplings", "method": {"name": "r²SCAN+rVV10", "program": "dft", "known_error": "In our tests on 74 crystals, 83 quadrupole couplings of various elements lay typically 10% from the measured ones, and within 25% four times in five, though small ones can be far off."}, "notes": ["The gradients are for atoms at rest. Vzz is the tensor's principal value of largest size. A coupling is the size of eQVzz/h, for the isotope's tabulated quadrupole moment Q (Stone, IAEA, INDC(NDS)-0833, 2021). A site's number counts its element's sites in the structure's order.", "Spin–orbit coupling is left out, which can move the gradients at and beside Sn. In our tests it moved some heavy elements' by next to nothing, and Bi's in Bi₂Se₃ by over half.", "The remaining notes are on the crystal's structure and ground state.", "The gap in r²SCAN+rVV10 is typically 20 to 30% too narrow, by our tests."], "caution": "Some of these results are doubtful; see the notes after them.", "values": {"sites": {"Ca": {"Vzz_1e21_V_per_m2": -2.31, "asymmetry": 0.74, "isotope": "43Ca", "quadrupole_coupling_size_MHz": 2.28, "highest_NQR_line_MHz": 0.459}, "Sn": {"Vzz_1e21_V_per_m2": -9.95, "asymmetry": 0.75}, "Si": {"Vzz_1e21_V_per_m2": -1.59, "asymmetry": 0.29}, "S1": {"Vzz_1e21_V_per_m2": 10.1, "asymmetry": 0.31, "Vzz_axis": "towards a neighbouring Si", "isotope": "33S", "quadrupole_coupling_size_MHz": 17.0, "highest_NQR_line_MHz": 8.62}, "S2": {"Vzz_1e21_V_per_m2": 12.0, "asymmetry": 0.15, "Vzz_axis": "towards a neighbouring Si", "isotope": "33S", "quadrupole_coupling_size_MHz": 20.2, "highest_NQR_line_MHz": 10.1}, "S3": {"Vzz_1e21_V_per_m2": 5.83, "asymmetry": 0.99, "isotope": "33S", "quadrupole_coupling_size_MHz": 9.78, "highest_NQR_line_MHz": 5.64}}}, "structure": {"cell": {"a": 6.584, "b": 6.489, "c": 7.875, "beta": 107.93}, "sites": [["Ca", "2e", 0.2401, 0.25, 0.068], ["Sn", "2e", 0.2404, 0.25, 0.5967], ["Si", "2e", 0.7642, 0.25, 0.1938], ["S", "2e", 0.5883, 0.25, 0.3727], ["S", "2e", 0.589, 0.25, 0.9178], ["S", "4f", 0.0176, 0.0027, 0.7567]], "relaxed_in": "r²SCAN+rVV10", "starting_structure": "a calculated one from the Alexandria database"}, "ground_state": {"method": "r²SCAN+rVV10", "program": "dft", "energy_above_hull_meV_per_atom": 55, "magnetic_order": "none"}, "notes_on_the_results": {"notes": ["By Löwdin's projections, S1's p orbital along the axis of Vzz holds 1.36 electrons, and the two across it 1.69 each on average; S2's p orbital along the axis of Vzz holds 1.34 electrons, and the two across it 1.73 each on average; S3's p orbital along the axis of Vzz holds 1.40 electrons, and the two across it 1.64 each on average. These counts move charge from anions to cations, so they compare only between sites with like neighbours, and to about 0.03 electron. In our tests such counts followed large changes of a gradient, but not always those of about 10%.", "Where the asymmetry is near 1, Vzz's sign and axis say little."]}, "run_times": {"this_property": ["r²SCAN+rVV10 single point with electric field gradients (14 atoms, 120 k-points): 11 s on 16 vCPUs (AMD EPYC).", "r²SCAN+rVV10 single point (14 atoms, 120 k-points): 12 s on 16 vCPUs (AMD EPYC).", "Together these used 6.1 vCPU-minutes."]}}